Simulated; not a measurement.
{"material": "amorphous B₀.₇Si₀.₃O₁N₀.₄₃ on Si", "family": "amorphous insulators on silicon, germanium and other cubic channels", "design": {"channel": "Si", "host": "B", "guest": "Si", "share": 0.3, "nitrogen": 0.3}, "what": "one periodic stack of amorphous B₀.₇Si₀.₃O₁N₀.₄₃ and Si(001), with two interfaces", "formula": "B42N30O70Si106", "method": "A stack is periodic, with two abrupt interfaces on Si(001), and has no native oxide, interlayer, hydrogen or fixed charge. The insulator has just enough extra anions to take the electrons of the faces' cut bonds. The insulator was melted and quenched between the faces by the learned potential PET-MAD, with every mass set to 25 u, under restraints that keep the channel whole, its back bonds free of anions, the anions apart and the film unpolarised. Then r²SCAN relaxed it for up to about eight steps at one k-point, with the channel's inner planes held, and lined up the two sides by the potentials at their atoms. The insulator's edges are medians over 6 cells of the glass alone, which PET-MAD quenched and r²SCAN relaxed. They are from PBE0 with 1/ε∞ of exact exchange, in one snapshot of PET-MAD's zero-point and 300 K vibrations. The channel's edges are HSE06's at r²SCAN's lattice, with the valence edge raised as spin–orbit coupling raises r²SCAN's. The code is our DFT code, but for the channel's lattice and spin–orbit shift and the glass's ε∞, which are VASP's.", "check_against_measurements": {"summary": "This method failed its check, against internal photoemission from one group on 12 channels and photoemission from seven groups on silicon. Between channels, a change in the insulator's conduction edge over the channel's valence edge was 0.68 eV off (root mean square), where 0.5 was allowed and predicting no change gives 0.70. A change of insulator was 0.69 eV off for electrons, against 0.64, and 0.87 for holes, against 0.92. Without silica, both were about twice as far off as predicting no change. Against internal photoemission, the conduction edges of insulators other than silica lay 0.5 eV too low on silicon, on average, and 0.5 eV too high on germanium. Barriers for holes were 0.7 eV too high on average, and Al₂O₃'s and HfO₂'s on silicon 0.9 to 2.3 eV too high. Nine of the alloy channels weren't compared, SiGe among them. The channel's gap, which the barrier for electrons subtracts, is unchecked, as are the density, the permittivity and the bonds.", "properties": {}}, "caveats": ["The potential feels no long-range field, and it sets where the ions near the interface end up, and so the interface's dipole. Melting eight pairs again in r²SCAN moved their mean barriers by up to 0.7 eV, and the standard errors leave that out.", "A stack has a gap if r²SCAN gives it over 0.3 eV at its one k-point. The others are averaged in, and the mean is unsound if they are the majority.", "By our own rule, a cell is partly crystallised if its cations' strongest Bragg peak is over half a perfect crystal's. Glassy ones have 0.15 to 0.4 of it, and some lie between.", "The hybrid's gaps of these glasses can miss those of real films by about 2 eV either way. Silica's is 9.9 eV against a measured 8.9 (Afanas'ev and Stesmans, 2000)."], "this_stack": {"electron_barrier_ev": 4.008, "hole_barrier_ev": 2.743, "r2scan_gap_at_one_k_point_ev": 0.029}, "mean_of_all_stacks": {"electron_barrier_ev": 3.268, "hole_barrier_ev": 3.485, "percent_with_a_gap": 50.0}, "partly_crystallised": false, "strongest_bragg_peak_of_the_cations": 0.119, "mean_atom_of_the_channel_faces": {"bonds_to_insulator_anions": 1.938, "bonds_to_insulator_cations": 0.062, "bonds_along_the_face": 0.125, "share_with_under_four_bonds": 0.0}, "largest_force_left_ev_angstrom": 0.135, "quench_ps": 13.8, "structure_from_learned_potential": {"lattice_angstrom": [[10.88, 0.0, 0.0], [0.0, 10.88, 0.0], [0.0, 0.0, 34.249]], "sites_fractional": [["Si", 0.9892, 0.9677, 0.3907], ["Si", 0.2601, 0.2794, 0.3958], ["Si", 0.032, 0.5395, 0.3929], ["Si", 0.196, 0.703, 0.3949], ["Si", 0.5286, 0.024, 0.4007], ["Si", 0.7461, 0.2356, 0.3981], ["Si", 0.4604, 0.4876, 0.4149], ["Si", 0.7701, 0.7762, 0.3944], ["Si", 0.1238, 0.3831, 0.3549], ["Si", 0.3754, 0.1275, 0.3613], ["Si", 0.1252, 0.8588, 0.352], ["Si", 0.3739, 0.6176, 0.3605], ["Si", 0.6205, 0.3724, 0.3592], ["Si", 0.88, 0.1245, 0.3567], ["Si", 0.621, 0.8787, 0.3573], ["Si", 0.873, 0.6277, 0.3553], ["Si", 0.0008, 0.2513, 0.3175], ["Si", 0.2539, 0.9998, 0.3193], ["Si", 0.995, 0.7446, 0.314], ["Si", 0.2539, 0.5023, 0.3168], ["Si", 0.4987, 0.2494, 0.3187], ["Si", 0.7501, 0.0009, 0.3176], ["Si", 0.4961, 0.7479, 0.3196], ["Si", 0.7458, 0.4953, 0.3188], ["Si", 0.125, 0.125, 0.2779], ["Si", 0.375, 0.375, 0.2779], ["Si", 0.125, 0.625, 0.2779], ["Si", 0.375, 0.875, 0.2779], ["Si", 0.625, 0.125, 0.2779], ["Si", 0.875, 0.375, 0.2779], ["Si", 0.625, 0.625, 0.2779], ["Si", 0.875, 0.875, 0.2779], ["Si", 0.0, 0.0, 0.2382], ["Si", 0.25, 0.25, 0.2382], ["Si", 0.0, 0.5, 0.2382], ["Si", 0.25, 0.75, 0.2382], ["Si", 0.5, 0.0, 0.2382], ["Si", 0.75, 0.25, 0.2382], ["Si", 0.5, 0.5, 0.2382], ["Si", 0.75, 0.75, 0.2382], ["Si", 0.125, 0.375, 0.1985], ["Si", 0.375, 0.125, 0.1985], ["Si", 0.125, 0.875, 0.1985], ["Si", 0.375, 0.625, 0.1985], ["Si", 0.625, 0.375, 0.1985], ["Si", 0.875, 0.125, 0.1985], ["Si", 0.625, 0.875, 0.1985], ["Si", 0.875, 0.625, 0.1985], ["Si", 0.0, 0.25, 0.1588], ["Si", 0.25, 0.0, 0.1588], ["Si", 0.0, 0.75, 0.1588], ["Si", 0.25, 0.5, 0.1588], ["Si", 0.5, 0.25, 0.1588], ["Si", 0.75, 0.0, 0.1588], ["Si", 0.5, 0.75, 0.1588], ["Si", 0.75, 0.5, 0.1588], ["Si", 0.125, 0.125, 0.1191], ["Si", 0.375, 0.375, 0.1191], ["Si", 0.125, 0.625, 0.1191], ["Si", 0.375, 0.875, 0.1191], ["Si", 0.625, 0.125, 0.1191], ["Si", 0.875, 0.375, 0.1191], ["Si", 0.625, 0.625, 0.1191], ["Si", 0.875, 0.875, 0.1191], ["Si", 0.0013, 0.9975, 0.0781], ["Si", 0.2502, 0.2476, 0.0783], ["Si", 0.9987, 0.4998, 0.0811], ["Si", 0.25, 0.75, 0.0798], ["Si", 0.4974, 0.9998, 0.0796], ["Si", 0.7454, 0.2533, 0.0806], ["Si", 0.4998, 0.5003, 0.0776], ["Si", 0.75, 0.7488, 0.0779], ["Si", 0.1179, 0.3732, 0.0415], ["Si", 0.369, 0.1159, 0.0381], ["Si", 0.1243, 0.8663, 0.0385], ["Si", 0.3731, 0.6283, 0.0385], ["Si", 0.6227, 0.3704, 0.0377], ["Si", 0.8675, 0.1265, 0.0424], ["Si", 0.6197, 0.8748, 0.0394], ["Si", 0.8789, 0.6206, 0.04], ["Si", 0.9721, 0.267, 0.0029], ["Si", 0.2633, 0.9711, 0.9964], ["Si", 0.0171, 0.7215, 0.9966], ["Si", 0.2212, 0.5181, 0.0037], ["Si", 0.5146, 0.2194, 0.9997], ["Si", 0.7244, 0.0233, 0.0027], ["Si", 0.4769, 0.7743, 0.998], ["Si", 0.7761, 0.4754, 0.0008], ["B", 0.8826, 0.6945, 0.6269], ["O", 0.5463, 0.7172, 0.9591], ["N", 0.7302, 0.9508, 0.5552], ["B", 0.3424, 0.1542, 0.6253], ["B", 0.1836, 0.189, 0.7349], ["B", 0.3315, 0.1913, 0.8763], ["O", 0.9512, 0.7276, 0.7768], ["B", 0.2296, 0.9351, 0.7324], ["O", 0.5605, 0.8049, 0.5952], ["O", 0.4449, 0.677, 0.8546], ["N", 0.7153, 0.7226, 0.4365], ["B", 0.0736, 0.3797, 0.7089], ["O", 0.4883, 0.2837, 0.7967], ["B", 0.2972, 0.6309, 0.6257], ["O", 0.8787, 0.8762, 0.4043], ["O", 0.6195, 0.0519, 0.6886], ["O", 0.1523, 0.279, 0.7089], ["N", 0.9872, 0.6295, 0.6374], ["B", 0.854, 0.9587, 0.7147], ["Si", 0.9796, 0.7093, 0.8226], ["O", 0.2643, 0.5885, 0.5034], ["N", 0.772, 0.5041, 0.4643], ["O", 0.3026, 0.3702, 0.8133], ["B", 0.1305, 0.9442, 0.9233], ["B", 0.2562, 0.2544, 0.8068], ["O", 0.2923, 0.2689, 0.6276], ["O", 0.7685, 0.4489, 0.8525], ["B", 0.8075, 0.0686, 0.8305], ["N", 0.9437, 0.7655, 0.9583], ["O", 0.9908, 0.6576, 0.508], ["Si", 0.647, 0.0703, 0.7351], ["B", 0.4843, 0.7712, 0.6247], ["O", 0.6619, 0.0849, 0.9005], ["B", 0.2855, 0.0257, 0.6874], ["O", 0.0629, 0.4567, 0.6781], ["O", 0.6783, 0.9865, 0.6259], ["N", 0.5744, 0.5434, 0.8977], ["O", 0.5461, 0.9973, 0.7615], ["Si", 0.6975, 0.8661, 0.5982], ["N", 0.502, 0.4582, 0.8401], ["O", 0.0837, 0.4962, 0.5431], ["O", 0.9747, 0.4932, 0.4346], ["B", 0.1597, 0.2536, 0.4707], ["B", 0.1818, 0.8441, 0.7975], ["N", 0.6583, 0.1115, 0.4154], ["O", 0.74, 0.9713, 0.4828], ["O", 0.0527, 0.6925, 0.5724], ["O", 0.3743, 0.8748, 0.9833], ["Si", 0.3316, 0.3969, 0.6069], ["B", 0.5607, 0.3037, 0.7659], ["B", 0.881, 0.4133, 0.7468], ["Si", 0.4071, 0.9343, 0.4871], ["O", 0.637, 0.3868, 0.5072], ["O", 0.1967, 0.2118, 0.7751], ["Si", 0.6783, 0.9494, 0.8823], ["B", 0.9547, 0.2103, 0.8225], ["O", 0.9559, 0.8961, 0.7228], ["N", 0.5023, 0.9868, 0.4502], ["B", 0.1827, 0.8442, 0.8577], ["O", 0.7895, 0.9691, 0.9649], ["O", 0.9248, 0.0961, 0.8146], ["O", 0.2653, 0.1218, 0.5398], ["O", 0.8213, 0.9731, 0.6763], ["O", 0.1974, 0.7039, 0.623], ["N", 0.8334, 0.3148, 0.4278], ["B", 0.4336, 0.8424, 0.6962], ["Si", 0.8113, 0.8042, 0.8514], ["N", 0.0008, 0.9935, 0.9268], ["B", 0.4315, 0.3543, 0.5574], ["N", 0.44, 0.2792, 0.9587], ["N", 0.9808, 0.3215, 0.831], ["N", 0.3184, 0.9044, 0.7018], ["O", 0.2798, 0.4367, 0.9675], ["Si", 0.5851, 0.579, 0.9457], ["O", 0.3605, 0.3771, 0.4124], ["O", 0.281, 0.5075, 0.6326], ["Si", 0.8928, 0.4466, 0.8256], ["O", 0.7964, 0.3769, 0.7185], ["O", 0.4092, 0.5975, 0.4433], ["B", 0.4289, 0.3788, 0.817], ["B", 0.7498, 0.6202, 0.4519], ["B", 0.5176, 0.8739, 0.7622], ["O", 0.9734, 0.5671, 0.8359], ["B", 0.0397, 0.6142, 0.5416], ["O", 0.478, 0.381, 0.5941], ["O", 0.3152, 0.0695, 0.6526], ["N", 0.1835, 0.0196, 0.9566], ["O", 0.6331, 0.1796, 0.4901], ["B", 0.4003, 0.4069, 0.9644], ["O", 0.0021, 0.3934, 0.7418], ["O", 0.5016, 0.809, 0.7284], ["O", 0.1237, 0.6166, 0.9864], ["O", 0.4083, 0.7855, 0.4917], ["O", 0.7818, 0.0099, 0.7436], ["Si", 0.1451, 0.8935, 0.4603], ["O", 0.7262, 0.1882, 0.5663], ["O", 0.8756, 0.3707, 0.986], ["B", 0.9534, 0.7775, 0.5042], ["Si", 0.2116, 0.4591, 0.5218], ["N", 0.6391, 0.2216, 0.7445], ["N", 0.2178, 0.7612, 0.4424], ["O", 0.4185, 0.1144, 0.596], ["O", 0.5686, 0.4335, 0.4433], ["Si", 0.6328, 0.4271, 0.8685], ["O", 0.5045, 0.8147, 0.7965], ["O", 0.7446, 0.1749, 0.8427], ["O", 0.7194, 0.5387, 0.9613], ["B", 0.0813, 0.6709, 0.6111], ["O", 0.6856, 0.7238, 0.8388], ["B", 0.0319, 0.5835, 0.6782], ["O", 0.6259, 0.2913, 0.8878], ["Si", 0.8844, 0.8878, 0.9378], ["N", 0.3068, 0.4035, 0.5567], ["B", 0.5861, 0.2718, 0.5117], ["O", 0.3964, 0.1196, 0.903], ["O", 0.4864, 0.8265, 0.6604], ["O", 0.8374, 0.8057, 0.5151], ["N", 0.7597, 0.953, 0.8375], ["O", 0.1822, 0.2269, 0.4324], ["N", 0.1236, 0.771, 0.8276], ["N", 0.0472, 0.6624, 0.7081], ["N", 0.4759, 0.2552, 0.5331], ["O", 0.0836, 0.9817, 0.4274], ["N", 0.254, 0.9785, 0.4846], ["O", 0.4116, 0.6714, 0.6185], ["B", 0.7061, 0.0047, 0.6637], ["Si", 0.412, 0.1197, 0.5491], ["B", 0.6787, 0.1838, 0.8768], ["B", 0.209, 0.0841, 0.5065], ["O", 0.5445, 0.8902, 0.872], ["B", 0.6856, 0.3419, 0.7324], ["O", 0.62, 0.1208, 0.9869], ["O", 0.327, 0.3027, 0.8956], ["O", 0.1156, 0.1579, 0.493], ["B", 0.656, 0.4381, 0.4719], ["B", 0.3942, 0.2317, 0.9236], ["N", 0.7967, 0.7619, 0.6134], ["Si", 0.3237, 0.6799, 0.4714], ["B", 0.8641, 0.4297, 0.4417], ["Si", 0.5453, 0.779, 0.84], ["O", 0.4861, 0.495, 0.9699], ["O", 0.5928, 0.4159, 0.7485], ["Si", 0.0282, 0.7741, 0.7383], ["O", 0.4659, 0.0007, 0.526], ["O", 0.8369, 0.4551, 0.7814], ["N", 0.2844, 0.1602, 0.8381], ["Si", 0.6392, 0.062, 0.463], ["N", 0.2141, 0.0672, 0.7213], ["O", 0.19, 0.3656, 0.4855], ["N", 0.162, 0.8514, 0.7572], ["O", 0.0274, 0.1909, 0.9661], ["B", 0.2737, 0.0385, 0.8287], ["B", 0.7691, 0.9105, 0.5166], ["N", 0.1815, 0.8745, 0.8949], ["B", 0.727, 0.0769, 0.5626], ["O", 0.0319, 0.8633, 0.4897], ["B", 0.4903, 0.5662, 0.8651], ["B", 0.0621, 0.078, 0.9529], ["N", 0.2615, 0.922, 0.8222], ["N", 0.7847, 0.8472, 0.9003]]}, "structure_after_r2scan": {"lattice_angstrom": [[10.88, 0.0, 0.0], [0.0, 10.88, 0.0], [0.0, 0.0, 34.249]], "sites_fractional": [["Si", 0.9914, 0.9705, 0.3899], ["Si", 0.2629, 0.2832, 0.396], ["Si", 0.033, 0.5404, 0.3944], ["Si", 0.1905, 0.7078, 0.3955], ["Si", 0.5281, 0.0235, 0.4013], ["Si", 0.7546, 0.2266, 0.3996], ["Si", 0.4397, 0.5098, 0.4123], ["Si", 0.7718, 0.7814, 0.3967], ["Si", 0.1238, 0.3854, 0.3558], ["Si", 0.3743, 0.1269, 0.3627], ["Si", 0.1251, 0.8607, 0.3513], ["Si", 0.3668, 0.6261, 0.3592], ["Si", 0.6481, 0.3476, 0.3532], ["Si", 0.8836, 0.1242, 0.3551], ["Si", 0.6209, 0.8787, 0.3587], ["Si", 0.8737, 0.6305, 0.3578], ["Si", 0.0034, 0.2537, 0.3172], ["Si", 0.2544, 0.0008, 0.319], ["Si", 0.9938, 0.7439, 0.3144], ["Si", 0.2524, 0.5019, 0.3165], ["Si", 0.4945, 0.2465, 0.3185], ["Si", 0.7496, 0.9997, 0.3178], ["Si", 0.4983, 0.7499, 0.3195], ["Si", 0.7511, 0.5013, 0.3187], ["Si", 0.125, 0.125, 0.2779], ["Si", 0.375, 0.375, 0.2779], ["Si", 0.125, 0.625, 0.2779], ["Si", 0.375, 0.875, 0.2779], ["Si", 0.625, 0.125, 0.2779], ["Si", 0.875, 0.375, 0.2779], ["Si", 0.625, 0.625, 0.2779], ["Si", 0.875, 0.875, 0.2779], ["Si", 0.0, 0.0, 0.2382], ["Si", 0.25, 0.25, 0.2382], ["Si", 0.0, 0.5, 0.2382], ["Si", 0.25, 0.75, 0.2382], ["Si", 0.5, 0.0, 0.2382], ["Si", 0.75, 0.25, 0.2382], ["Si", 0.5, 0.5, 0.2382], ["Si", 0.75, 0.75, 0.2382], ["Si", 0.125, 0.375, 0.1985], ["Si", 0.375, 0.125, 0.1985], ["Si", 0.125, 0.875, 0.1985], ["Si", 0.375, 0.625, 0.1985], ["Si", 0.625, 0.375, 0.1985], ["Si", 0.875, 0.125, 0.1985], ["Si", 0.625, 0.875, 0.1985], ["Si", 0.875, 0.625, 0.1985], ["Si", 0.0, 0.25, 0.1588], ["Si", 0.25, 0.0, 0.1588], ["Si", 0.0, 0.75, 0.1588], ["Si", 0.25, 0.5, 0.1588], ["Si", 0.5, 0.25, 0.1588], ["Si", 0.75, 0.0, 0.1588], ["Si", 0.5, 0.75, 0.1588], ["Si", 0.75, 0.5, 0.1588], ["Si", 0.125, 0.125, 0.1191], ["Si", 0.375, 0.375, 0.1191], ["Si", 0.125, 0.625, 0.1191], ["Si", 0.375, 0.875, 0.1191], ["Si", 0.625, 0.125, 0.1191], ["Si", 0.875, 0.375, 0.1191], ["Si", 0.625, 0.625, 0.1191], ["Si", 0.875, 0.875, 0.1191], ["Si", 0.0001, 0.9987, 0.0784], ["Si", 0.2493, 0.2501, 0.079], ["Si", 0.9999, 0.5008, 0.0815], ["Si", 0.2493, 0.7505, 0.0799], ["Si", 0.4973, 0.0019, 0.0801], ["Si", 0.7463, 0.2535, 0.0809], ["Si", 0.4986, 0.5028, 0.0782], ["Si", 0.7492, 0.7516, 0.0788], ["Si", 0.1213, 0.3777, 0.0416], ["Si", 0.3715, 0.1229, 0.0392], ["Si", 0.1258, 0.8714, 0.0391], ["Si", 0.3757, 0.6333, 0.0388], ["Si", 0.6245, 0.3757, 0.0392], ["Si", 0.8706, 0.1295, 0.0422], ["Si", 0.6242, 0.8812, 0.0404], ["Si", 0.8797, 0.6254, 0.0417], ["Si", 0.9749, 0.2728, 0.0039], ["Si", 0.268, 0.9784, 0.9986], ["Si", 0.0166, 0.7257, 0.9975], ["Si", 0.2232, 0.525, 0.0041], ["Si", 0.5173, 0.2276, 0.0012], ["Si", 0.7263, 0.0296, 0.0025], ["Si", 0.481, 0.7834, 0.0002], ["Si", 0.7788, 0.4801, 0.0032], ["B", 0.9146, 0.7507, 0.6301], ["O", 0.5581, 0.7359, 0.9619], ["N", 0.7517, 0.9951, 0.5564], ["B", 0.3724, 0.1927, 0.6265], ["B", 0.219, 0.245, 0.7346], ["B", 0.3584, 0.2421, 0.874], ["O", 0.9888, 0.7669, 0.7705], ["B", 0.2654, 0.989, 0.7352], ["O", 0.5922, 0.8467, 0.5958], ["O", 0.4795, 0.71, 0.8549], ["N", 0.7261, 0.7372, 0.4412], ["B", 0.1119, 0.4323, 0.7077], ["O", 0.5408, 0.3108, 0.8017], ["B", 0.3242, 0.6673, 0.6176], ["O", 0.88, 0.8832, 0.4044], ["O", 0.6595, 0.0869, 0.6939], ["O", 0.1798, 0.3261, 0.7063], ["N", 0.0204, 0.6834, 0.638], ["B", 0.9011, 0.9951, 0.7089], ["Si", 0.0067, 0.7535, 0.817], ["O", 0.2466, 0.6045, 0.5042], ["N", 0.7665, 0.5065, 0.4605], ["O", 0.3613, 0.4252, 0.8096], ["B", 0.1376, 0.949, 0.9272], ["B", 0.2986, 0.3165, 0.8045], ["O", 0.3182, 0.3057, 0.6275], ["O", 0.8186, 0.4922, 0.8581], ["B", 0.8523, 0.1158, 0.8346], ["N", 0.9443, 0.7822, 0.9603], ["O", 0.975, 0.6687, 0.5062], ["Si", 0.6998, 0.0869, 0.7399], ["B", 0.5086, 0.812, 0.6231], ["O", 0.6836, 0.1193, 0.8996], ["B", 0.3306, 0.0794, 0.6921], ["O", 0.0975, 0.5056, 0.6757], ["O", 0.6996, 0.0354, 0.6286], ["N", 0.6134, 0.5831, 0.8983], ["O", 0.6005, 0.0104, 0.7653], ["Si", 0.7236, 0.9167, 0.6006], ["N", 0.5588, 0.4977, 0.8391], ["O", 0.0685, 0.5068, 0.5418], ["O", 0.9761, 0.4866, 0.4353], ["B", 0.1574, 0.2639, 0.4707], ["B", 0.2115, 0.9049, 0.7989], ["N", 0.6581, 0.1101, 0.4154], ["O", 0.7429, 0.9826, 0.4837], ["O", 0.0528, 0.7091, 0.5683], ["O", 0.377, 0.8818, 0.9856], ["Si", 0.3452, 0.4273, 0.602], ["B", 0.6187, 0.3193, 0.7717], ["B", 0.9332, 0.4442, 0.7506], ["Si", 0.4041, 0.9429, 0.4883], ["O", 0.5846, 0.3961, 0.485], ["O", 0.2333, 0.2862, 0.7726], ["Si", 0.7013, 0.9874, 0.8786], ["B", 0.0058, 0.2559, 0.8302], ["O", 0.003, 0.926, 0.71], ["N", 0.501, 0.9903, 0.4511], ["B", 0.1742, 0.8449, 0.8659], ["O", 0.7892, 0.981, 0.9634], ["O", 0.9733, 0.1422, 0.8218], ["O", 0.2608, 0.126, 0.5416], ["O", 0.8633, 0.0383, 0.6733], ["O", 0.2227, 0.7349, 0.6097], ["N", 0.8273, 0.3118, 0.4308], ["B", 0.4629, 0.8847, 0.6957], ["Si", 0.8346, 0.8453, 0.8462], ["N", 0.0103, 0.0018, 0.9282], ["B", 0.4228, 0.3709, 0.5499], ["N", 0.4501, 0.2942, 0.9607], ["N", 0.0332, 0.3669, 0.8393], ["N", 0.3581, 0.9571, 0.7065], ["O", 0.2868, 0.4465, 0.9688], ["Si", 0.5988, 0.6006, 0.9465], ["O", 0.3663, 0.3801, 0.4123], ["O", 0.3097, 0.545, 0.6268], ["Si", 0.9396, 0.4852, 0.8298], ["O", 0.8572, 0.3845, 0.7242], ["O", 0.4025, 0.5975, 0.4484], ["B", 0.4854, 0.4181, 0.8165], ["B", 0.7554, 0.6285, 0.453], ["B", 0.55, 0.8958, 0.7604], ["O", 0.0116, 0.6153, 0.8338], ["B", 0.0299, 0.6263, 0.5392], ["O", 0.485, 0.4093, 0.5831], ["O", 0.3757, 0.1248, 0.6592], ["N", 0.1911, 0.0291, 0.9586], ["O", 0.6308, 0.1858, 0.4896], ["B", 0.4088, 0.4229, 0.9639], ["O", 0.0525, 0.462, 0.7422], ["O", 0.5397, 0.8421, 0.7244], ["O", 0.1227, 0.6219, 0.9873], ["O", 0.4019, 0.7939, 0.4937], ["O", 0.8335, 0.0187, 0.742], ["Si", 0.1437, 0.9042, 0.4601], ["O", 0.7409, 0.234, 0.5627], ["O", 0.8772, 0.3762, 0.9878], ["B", 0.9482, 0.7922, 0.5045], ["Si", 0.1968, 0.4712, 0.5207], ["N", 0.7057, 0.2331, 0.7554], ["N", 0.2172, 0.7715, 0.4421], ["O", 0.4268, 0.1409, 0.5943], ["O", 0.5848, 0.4737, 0.4198], ["Si", 0.6797, 0.4667, 0.8711], ["O", 0.511, 0.8336, 0.7923], ["O", 0.7924, 0.2208, 0.8484], ["O", 0.7261, 0.5531, 0.9656], ["B", 0.1019, 0.7047, 0.6051], ["O", 0.7106, 0.7709, 0.8305], ["B", 0.0766, 0.6322, 0.6757], ["O", 0.6693, 0.3332, 0.8925], ["Si", 0.8876, 0.903, 0.9368], ["N", 0.2975, 0.4163, 0.5538], ["B", 0.5621, 0.2824, 0.5007], ["O", 0.3986, 0.1529, 0.901], ["O", 0.4968, 0.8694, 0.6579], ["O", 0.841, 0.8294, 0.5203], ["N", 0.7975, 0.0011, 0.8371], ["O", 0.1871, 0.2322, 0.4332], ["N", 0.145, 0.8257, 0.8272], ["N", 0.1141, 0.7098, 0.7046], ["N", 0.4616, 0.2675, 0.5265], ["O", 0.084, 0.9916, 0.4266], ["N", 0.2515, 0.9886, 0.485], ["O", 0.4381, 0.7122, 0.6144], ["B", 0.7409, 0.0556, 0.6651], ["Si", 0.4085, 0.134, 0.5479], ["B", 0.7156, 0.2242, 0.8801], ["B", 0.2064, 0.0936, 0.5074], ["O", 0.5694, 0.9338, 0.8644], ["B", 0.747, 0.3506, 0.739], ["O", 0.6203, 0.1269, 0.9882], ["O", 0.3785, 0.3494, 0.8948], ["O", 0.1151, 0.1706, 0.4942], ["B", 0.6453, 0.4488, 0.4553], ["B", 0.4168, 0.2592, 0.9229], ["N", 0.8272, 0.8183, 0.6177], ["Si", 0.3163, 0.6904, 0.4732], ["B", 0.8622, 0.4289, 0.442], ["Si", 0.5662, 0.8149, 0.8353], ["O", 0.4902, 0.5154, 0.9649], ["O", 0.6499, 0.4257, 0.7508], ["Si", 0.0754, 0.8208, 0.7348], ["O", 0.4636, 0.0118, 0.5265], ["O", 0.8837, 0.4765, 0.7856], ["N", 0.3115, 0.2231, 0.8359], ["Si", 0.6383, 0.0659, 0.4635], ["N", 0.2515, 0.1213, 0.7241], ["O", 0.1796, 0.3801, 0.4836], ["N", 0.1914, 0.9031, 0.758], ["O", 0.0327, 0.2002, 0.9667], ["B", 0.3022, 0.101, 0.825], ["B", 0.7787, 0.9379, 0.5192], ["N", 0.1897, 0.8632, 0.9025], ["B", 0.7448, 0.1226, 0.5601], ["O", 0.0298, 0.8735, 0.489], ["B", 0.5349, 0.6028, 0.8643], ["B", 0.0705, 0.0881, 0.9541], ["N", 0.2957, 0.9902, 0.8146], ["N", 0.7995, 0.8731, 0.8962]]}, "definitions": "The barrier for holes is the channel's valence edge less the insulator's, and that for electrons is the insulator's conduction edge less the channel's. By our own rule, the glass's valence edge passes over one filled level for every 20 anions, which in oxides usually puts it 0.2 to 0.7 eV under the highest, and with nitrogen can put it further. Its conduction edge passes over up to as many empty levels that are spread over fewer than ten atoms.", "run_times": ["r²SCAN and HSE06 on the channel's crystal in our DFT code (8 atoms): 26 s on 16 vCPUs (Intel Xeon).", "melt, quench and vibrations of the glass with PET-MAD, 6 runs (129 atoms): 1,791 to 3,150 s each on 4 vCPUs (AMD EPYC, Intel Xeon).", "r²SCAN relaxation of the glass in our DFT code, 6 runs (129 atoms): 196 to 467 s each on 16 vCPUs (AMD EPYC, Intel Xeon).", "levels of the glass in our DFT code, once with HSE06 and twice with dielectric-dependent PBE0, 6 runs (129 atoms): 219 to 425 s each on 16 vCPUs (AMD EPYC, Intel Xeon).", "melt and quench of the insulator on the channel with PET-MAD, 10 runs (248 atoms): 648 to 3,205 s each on 16 vCPUs (AMD EPYC, Intel Xeon).", "r²SCAN relaxation of the stack in our DFT code, 10 runs (248 atoms): 106 to 314 s each on 16 vCPUs (AMD EPYC, Intel Xeon)."]}